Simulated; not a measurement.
{"formula": "CaCuScTe3", "space_group": "Cmcm", "property": "spin–orbit splittings at the band edges", "method": {"name": "r²SCAN with spin–orbit coupling", "program": "dft", "known_error": "In our tests on 11 semiconductors with no atom heavier than tellurium, r²SCAN's split-off energies were typically 5% under the measured ones (in Carrier and Wei, arXiv:cond-mat/0403409), while its gaps are usually too narrow, and its spin splittings have had only one test against measurement (Sakano et al., arXiv:1205.3005)."}, "notes": ["The bands, and so the gap, were made self-consistent with spin–orbit coupling, with no atom moved.", "The crystal has an inversion, which with time reversal keeps every level twofold, so no band's spins are split.", "Coordinates of k are in the reciprocal axes of the conventional cell.", "The remaining notes are on the crystal's structure and ground state.", "r²SCAN+rVV10 puts Cu's and Ag's filled d levels too high, so such a compound's gap is typically 0.6 to 1.1 eV too narrow, and can close.", "With spin–orbit coupling a gap in r²SCAN+rVV10 is usually too narrow, so it needn't be nearer the real one than the gap without."], "caution": "Some of these results are doubtful; see the notes after them.", "values": {"r²SCAN_gap_without_the_coupling_eV": 0.46, "r²SCAN_gap_with_the_coupling_eV": 0.23, "valence_top_at": "Γ", "conduction_bottom_at": "zone-boundary point k = (0, 1, 0)", "valence_spin_splitting_meV": 0, "valence_spin_splitting_coefficient_α_eV_Å": 0, "conduction_spin_splitting_meV": 0, "conduction_spin_splitting_coefficient_α_eV_Å": 0}, "structure": {"cell": {"a": 4.148, "b": 13.95, "c": 10.87}, "sites": [["Ca", "4c", 0, 0.2383, 0.25], ["Cu", "4c", 0, 0.5279, 0.25], ["Sc", "4a", 0, 0, 0], ["Te", "4c", 0, 0.9146, 0.25], ["Te", "8f", 0, 0.3597, 0.5607]], "relaxed_in": "r²SCAN+rVV10", "starting_structure": "a calculated one from the Open Quantum Materials Database"}, "ground_state": {"method": "r²SCAN+rVV10", "program": "dft", "energy_above_hull_meV_per_atom": 21, "magnetic_order": "none"}, "notes_on_the_results": {"notes": ["Without the coupling, the valence edge at Γ has three levels within 339 meV. With it, the second pair of levels there lies 190 meV lower than the first, and the third 800 meV lower. The closest fit to one threefold level has a split-off energy of 640 meV. That doesn't count as a value, since levels so far apart may be unrelated, and fit by chance.", "Without the coupling, the conduction edge isn't a threefold level that lies clear of the other bands, so it gets no split-off energy."]}, "run_times": {"this_property": ["r²SCAN single point, 2 runs (12 atoms): 14 s (48 k-points) and 24 s (144 k-points) on 4 vCPUs (AMD EPYC).", "r²SCAN single point with band energies (12 atoms, 80 k-points, bands at 99 k-points): 16 s on 16 vCPUs (AMD EPYC).", "r²SCAN single point with band energies (12 atoms, 80 k-points, bands at 8 k-points): 18 s on 4 vCPUs (AMD EPYC).", "r²SCAN+SOC single point with band energies (12 atoms, 81 k-points, with a search for the band edges over many further k-points): 22 s on 16 vCPUs (AMD EPYC).", "Together these used 14 vCPU-minutes."]}}